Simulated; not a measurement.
{"formula": "BaMg2MnSe4", "space_group": "Cmcm", "property": "Bader charges", "method": {"name": "r²SCAN+rVV10, with Bader's analysis of the density", "program": "our DFT code", "known_error": "In our tests on over 100 crystals, our DFT code's and VASP's mean charges of an element differed by 0.01 e in the median, and by about 0.3 e at most, in perchlorates, where our DFT code's match a calculation with all the electrons."}, "notes": ["Sites are numbered by element in the order of the structure's list, and are given only where an element's atoms differ by 0.05 e or more.", "A Bader charge is not an oxidation state: in a salt it's usually smaller, and in an alloy it also counts how the atoms share the space.", "Our own script averages the atoms' charges, and gives any maximum of the density on a bond between two like atoms of a non-metal or metalloid to those atoms.", "The remaining notes are on the crystal's structure and ground state.", "Without a U, the gap in r²SCAN+rVV10 of a compound with moments on an open d shell can be several times too narrow.", "r²SCAN+rVV10 can choose the wrong magnetic order, or give one to a crystal that really has none."], "values": {"mean_charges_e": {"Ba": 1.43, "Mg": 1.69, "Mn": 1.03, "Se": -1.46}, "charges_of_unlike_sites_e": {"Se1": -1.61, "Se2": -1.35, "Se3": -1.44}, "mean_basin_volumes_Å3": {"Ba": 26.4, "Mg": 6.5, "Mn": 13.1, "Se": 35.7}}, "structure": {"cell": {"a": 4.092, "b": 13.781, "c": 13.846}, "sites": [["Ba", "4c", 0, 0.1216, 0.25], ["Mg", "8f", 0, 0.3746, 0.0499], ["Mn", "4c", 0, 0.8447, 0.25], ["Se", "4a", 0, 0, 0], ["Se", "4c", 0, 0.4431, 0.25], ["Se", "8f", 0, 0.2594, 0.607]], "relaxed_in": "r²SCAN+rVV10", "starting_structure": "a calculated one from the Alexandria database"}, "ground_state": {"method": "r²SCAN+rVV10", "program": "our DFT code", "energy_above_hull_meV_per_atom": 83, "magnetic_order": "antiferromagnetic"}, "run_times": {"this_property": ["Our DFT code, r²SCAN+rVV10 single point with Bader charges (32 atoms, 48 k-points, spin-polarised): 83 s on 16 vCPUs (AMD EPYC)."]}}